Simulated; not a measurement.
{"formula": "MgB7", "space_group": "Imma", "property": "shifts of the vibrations at Γ with pressure", "method": {"name": "harmonic modes at Γ, from force constants by perturbation theory in r²SCAN, in cells with 2% less and more volume, with the shape and atoms relaxed", "program": "The DFT code, with our own scripts for the modes and their slopes", "known_error": "In our tests on 14 insulators without moments, half of 62 measured slopes, all under 10 cm⁻¹ per GPa, were met within 0.4, and nine in ten within 1.1."}, "notes": ["A Grüneisen parameter is −d ln ν/d ln V, and a slope is that times the frequency over the bulk modulus, both at zero pressure and 0 K.", "Under 50 cm⁻¹ neither a Grüneisen parameter nor a slope counts as a value, since a small error in the forces can change them much.", "In our tests, two codes' Grüneisen parameters differed by up to 0.15 for lines above 170 cm⁻¹, and mostly by up to 0.4 for those from 90 to 150, and none under 90 was compared. For a line near 90 cm⁻¹ that pressure softens fast, they were −5.9 and −4.4.", "Polar modes are taken at their transverse frequencies.", "The remaining notes are on the crystal's structure and ground state.", "The gap in r²SCAN is typically 20 to 30% too narrow, by our tests."], "values": {"highest_mode_slope_cm-1_per_GPa": 6.1, "highest_mode_gruneisen_parameter": 1.11, "least_gruneisen_parameter_of_modes_from_50_cm-1": 0.41, "modes": [{"frequency_cm-1": 45, "symmetry": "B3u", "allowed_in": "infrared", "gruneisen_parameter": null, "slope_cm-1_per_GPa": null, "kinetic_energy_and_motion": "Mg 90%"}, {"frequency_cm-1": 136, "symmetry": "B3g", "allowed_in": "Raman", "gruneisen_parameter": 4.2, "slope_cm-1_per_GPa": 3.1, "kinetic_energy_and_motion": "Mg 99%"}, {"frequency_cm-1": 143, "symmetry": "B2g", "allowed_in": "Raman", "gruneisen_parameter": 3.2, "slope_cm-1_per_GPa": 2.4, "kinetic_energy_and_motion": "Mg 99%"}, {"frequency_cm-1": 168, "symmetry": "B2u", "allowed_in": "infrared", "gruneisen_parameter": 3.5, "slope_cm-1_per_GPa": 3.1, "kinetic_energy_and_motion": "Mg 90%"}, {"frequency_cm-1": 196, "symmetry": "B3u", "allowed_in": "infrared", "gruneisen_parameter": 1.65, "slope_cm-1_per_GPa": 1.7, "kinetic_energy_and_motion": "Mg 95%"}, {"frequency_cm-1": 201, "symmetry": "B1u", "allowed_in": "infrared", "gruneisen_parameter": 1.38, "slope_cm-1_per_GPa": 1.5, "kinetic_energy_and_motion": "Mg 74%, B 26%"}, {"frequency_cm-1": 220, "symmetry": "Ag", "allowed_in": "Raman", "gruneisen_parameter": 1.83, "slope_cm-1_per_GPa": 2.1, "kinetic_energy_and_motion": "Mg 86%"}, {"frequency_cm-1": 246, "symmetry": "B1u", "allowed_in": "infrared", "gruneisen_parameter": 2.09, "slope_cm-1_per_GPa": 2.7, "kinetic_energy_and_motion": "Mg 75%, B 25%"}, {"frequency_cm-1": 324, "symmetry": "B1u", "allowed_in": "infrared", "gruneisen_parameter": 1.56, "slope_cm-1_per_GPa": 2.7, "kinetic_energy_and_motion": "Mg 60%, B 40%"}, {"frequency_cm-1": 334, "symmetry": "Ag", "allowed_in": "Raman", "gruneisen_parameter": 0.83, "slope_cm-1_per_GPa": 1.5, "kinetic_energy_and_motion": "B 94%"}, {"frequency_cm-1": 340, "symmetry": "Au", "allowed_in": "neither Raman nor infrared", "gruneisen_parameter": 1.45, "slope_cm-1_per_GPa": 2.6, "kinetic_energy_and_motion": "Mg 91%"}, {"frequency_cm-1": 361, "symmetry": "B2g", "allowed_in": "Raman", "gruneisen_parameter": 0.5, "slope_cm-1_per_GPa": 0.9, "kinetic_energy_and_motion": "B 100%"}, {"frequency_cm-1": 369, "symmetry": "B1g", "allowed_in": "Raman", "gruneisen_parameter": 0.46, "slope_cm-1_per_GPa": 0.9, "kinetic_energy_and_motion": "B 100%"}, {"frequency_cm-1": 376, "symmetry": "B2u", "allowed_in": "infrared", "gruneisen_parameter": 1.24, "slope_cm-1_per_GPa": 2.5, "kinetic_energy_and_motion": "Mg 63%, B 37%"}, {"frequency_cm-1": 415, "symmetry": "Au", "allowed_in": "neither Raman nor infrared", "gruneisen_parameter": 0.87, "slope_cm-1_per_GPa": 1.9, "kinetic_energy_and_motion": "B 97%"}, {"frequency_cm-1": 416, "symmetry": "B3u", "allowed_in": "infrared", "gruneisen_parameter": 1.52, "slope_cm-1_per_GPa": 3.3, "kinetic_energy_and_motion": "Mg 72%, B 28%"}, {"frequency_cm-1": 453, "symmetry": "B1g", "allowed_in": "Raman", "gruneisen_parameter": 0.44, "slope_cm-1_per_GPa": 1.1, "kinetic_energy_and_motion": "B 100%"}, {"frequency_cm-1": 454, "symmetry": "B3g", "allowed_in": "Raman", "gruneisen_parameter": 0.42, "slope_cm-1_per_GPa": 1.0, "kinetic_energy_and_motion": "B 100%"}, {"frequency_cm-1": 474, "symmetry": "B1u", "allowed_in": "infrared", "gruneisen_parameter": 1.13, "slope_cm-1_per_GPa": 2.9, "kinetic_energy_and_motion": "B 88%"}, {"frequency_cm-1": 503, "symmetry": "Ag", "allowed_in": "Raman", "gruneisen_parameter": 1.14, "slope_cm-1_per_GPa": 3.0, "kinetic_energy_and_motion": "B 94%"}, {"frequency_cm-1": 505, "symmetry": "B2g", "allowed_in": "Raman", "gruneisen_parameter": 0.41, "slope_cm-1_per_GPa": 1.1, "kinetic_energy_and_motion": "B 100%"}, {"frequency_cm-1": 506, "symmetry": "B2u", "allowed_in": "infrared", "gruneisen_parameter": 0.84, "slope_cm-1_per_GPa": 2.2, "kinetic_energy_and_motion": "B 90%"}, {"frequency_cm-1": 519, "symmetry": "B1u", "allowed_in": "infrared", "gruneisen_parameter": 1.01, "slope_cm-1_per_GPa": 2.8, "kinetic_energy_and_motion": "B 96%"}, {"frequency_cm-1": 520, "symmetry": "B3g", "allowed_in": "Raman", "gruneisen_parameter": 0.81, "slope_cm-1_per_GPa": 2.2, "kinetic_energy_and_motion": "B 99%"}, {"frequency_cm-1": 538, "symmetry": "B3u", "allowed_in": "infrared", "gruneisen_parameter": 0.99, "slope_cm-1_per_GPa": 2.8, "kinetic_energy_and_motion": "B 99%"}, {"frequency_cm-1": 543, "symmetry": "Ag", "allowed_in": "Raman", "gruneisen_parameter": 0.78, "slope_cm-1_per_GPa": 2.3, "kinetic_energy_and_motion": "B 99%"}, {"frequency_cm-1": 544, "symmetry": "B2u", "allowed_in": "infrared", "gruneisen_parameter": 0.87, "slope_cm-1_per_GPa": 2.5, "kinetic_energy_and_motion": "B 93%"}, {"frequency_cm-1": 557, "symmetry": "B1g", "allowed_in": "Raman", "gruneisen_parameter": 0.75, "slope_cm-1_per_GPa": 2.2, "kinetic_energy_and_motion": "B 100%"}, {"frequency_cm-1": 558, "symmetry": "Au", "allowed_in": "neither Raman nor infrared", "gruneisen_parameter": 0.95, "slope_cm-1_per_GPa": 2.8, "kinetic_energy_and_motion": "B 100%"}, {"frequency_cm-1": 572, "symmetry": "B3g", "allowed_in": "Raman", "gruneisen_parameter": 0.67, "slope_cm-1_per_GPa": 2.0, "kinetic_energy_and_motion": "B 100%"}, {"frequency_cm-1": 577, "symmetry": "B2g", "allowed_in": "Raman", "gruneisen_parameter": 0.75, "slope_cm-1_per_GPa": 2.3, "kinetic_energy_and_motion": "B 100%"}, {"frequency_cm-1": 581, "symmetry": "B1u", "allowed_in": "infrared", "gruneisen_parameter": 1.09, "slope_cm-1_per_GPa": 3.4, "kinetic_energy_and_motion": "B 68%, Mg 32%"}, {"frequency_cm-1": 596, "symmetry": "B2u", "allowed_in": "infrared", "gruneisen_parameter": 0.82, "slope_cm-1_per_GPa": 2.6, "kinetic_energy_and_motion": "B 99%"}, {"frequency_cm-1": 597, "symmetry": "B3g", "allowed_in": "Raman", "gruneisen_parameter": 0.79, "slope_cm-1_per_GPa": 2.5, "kinetic_energy_and_motion": "B 100%"}, {"frequency_cm-1": 601, "symmetry": "B3u", "allowed_in": "infrared", "gruneisen_parameter": 0.76, "slope_cm-1_per_GPa": 2.4, "kinetic_energy_and_motion": "B 100%"}, {"frequency_cm-1": 606, "symmetry": "B3u", "allowed_in": "infrared", "gruneisen_parameter": 0.91, "slope_cm-1_per_GPa": 2.9, "kinetic_energy_and_motion": "B 91%"}, {"frequency_cm-1": 611, "symmetry": "Au", "allowed_in": "neither Raman nor infrared", "gruneisen_parameter": 0.78, "slope_cm-1_per_GPa": 2.5, "kinetic_energy_and_motion": "B 99%"}, {"frequency_cm-1": 612, "symmetry": "B1u", "allowed_in": "infrared", "gruneisen_parameter": 0.85, "slope_cm-1_per_GPa": 2.8, "kinetic_energy_and_motion": "B 99%"}, {"frequency_cm-1": 624, "symmetry": "B1g", "allowed_in": "Raman", "gruneisen_parameter": 0.82, "slope_cm-1_per_GPa": 2.7, "kinetic_energy_and_motion": "B 100%"}, {"frequency_cm-1": 636, "symmetry": "B2u", "allowed_in": "infrared", "gruneisen_parameter": 0.69, "slope_cm-1_per_GPa": 2.3, "kinetic_energy_and_motion": "B 99%"}, {"frequency_cm-1": 647, "symmetry": "Ag", "allowed_in": "Raman", "gruneisen_parameter": 1.22, "slope_cm-1_per_GPa": 4.2, "kinetic_energy_and_motion": "B 100%"}, {"frequency_cm-1": 651, "symmetry": "Au", "allowed_in": "neither Raman nor infrared", "gruneisen_parameter": 0.69, "slope_cm-1_per_GPa": 2.4, "kinetic_energy_and_motion": "B 100%"}, {"frequency_cm-1": 665, "symmetry": "B3g", "allowed_in": "Raman", "gruneisen_parameter": 0.89, "slope_cm-1_per_GPa": 3.1, "kinetic_energy_and_motion": "B 100%"}, {"frequency_cm-1": 681, "symmetry": "Ag", "allowed_in": "Raman", "gruneisen_parameter": 0.75, "slope_cm-1_per_GPa": 2.7, "kinetic_energy_and_motion": "B 100%; stretches B–B"}, {"frequency_cm-1": 684, "symmetry": "B2g", "allowed_in": "Raman", "gruneisen_parameter": 0.89, "slope_cm-1_per_GPa": 3.2, "kinetic_energy_and_motion": "B 100%"}, {"frequency_cm-1": 692, "symmetry": "B2g", "allowed_in": "Raman", "gruneisen_parameter": 1.08, "slope_cm-1_per_GPa": 4.0, "kinetic_energy_and_motion": "B 100%; stretches B–B"}, {"frequency_cm-1": 701, "symmetry": "B3g", "allowed_in": "Raman", "gruneisen_parameter": 1.0, "slope_cm-1_per_GPa": 3.7, "kinetic_energy_and_motion": "B 100%"}, {"frequency_cm-1": 702, "symmetry": "B1u", "allowed_in": "infrared", "gruneisen_parameter": 1.16, "slope_cm-1_per_GPa": 4.3, "kinetic_energy_and_motion": "B 100%; stretches B–B"}, {"frequency_cm-1": 702, "symmetry": "B2u", "allowed_in": "infrared", "gruneisen_parameter": 0.84, "slope_cm-1_per_GPa": 3.1, "kinetic_energy_and_motion": "B 99%"}, {"frequency_cm-1": 708, "symmetry": "B3u", "allowed_in": "infrared", "gruneisen_parameter": 0.71, "slope_cm-1_per_GPa": 2.7, "kinetic_energy_and_motion": "B 98%"}, {"frequency_cm-1": 709, "symmetry": "Ag", "allowed_in": "Raman", "gruneisen_parameter": 0.97, "slope_cm-1_per_GPa": 3.6, "kinetic_energy_and_motion": "B 100%"}, {"frequency_cm-1": 726, "symmetry": "B2g", "allowed_in": "Raman", "gruneisen_parameter": 1.04, "slope_cm-1_per_GPa": 4.0, "kinetic_energy_and_motion": "B 100%; stretches B–B"}, {"frequency_cm-1": 727, "symmetry": "B1u", "allowed_in": "infrared", "gruneisen_parameter": 0.91, "slope_cm-1_per_GPa": 3.5, "kinetic_energy_and_motion": "B 90%"}, {"frequency_cm-1": 728, "symmetry": "B1g", "allowed_in": "Raman", "gruneisen_parameter": 0.68, "slope_cm-1_per_GPa": 2.6, "kinetic_energy_and_motion": "B 100%"}, {"frequency_cm-1": 733, "symmetry": "B3g", "allowed_in": "Raman", "gruneisen_parameter": 0.73, "slope_cm-1_per_GPa": 2.8, "kinetic_energy_and_motion": "B 100%"}, {"frequency_cm-1": 738, "symmetry": "B2u", "allowed_in": "infrared", "gruneisen_parameter": 1.07, "slope_cm-1_per_GPa": 4.2, "kinetic_energy_and_motion": "B 99%; stretches B–B"}, {"frequency_cm-1": 739, "symmetry": "B3g", "allowed_in": "Raman", "gruneisen_parameter": 0.92, "slope_cm-1_per_GPa": 3.6, "kinetic_energy_and_motion": "B 100%"}, {"frequency_cm-1": 746, "symmetry": "B1g", "allowed_in": "Raman", "gruneisen_parameter": 0.86, "slope_cm-1_per_GPa": 3.4, "kinetic_energy_and_motion": "B 100%"}, {"frequency_cm-1": 755, "symmetry": "Ag", "allowed_in": "Raman", "gruneisen_parameter": 0.98, "slope_cm-1_per_GPa": 3.9, "kinetic_energy_and_motion": "B 100%; stretches B–B"}, {"frequency_cm-1": 755, "symmetry": "Au", "allowed_in": "neither Raman nor infrared", "gruneisen_parameter": 1.09, "slope_cm-1_per_GPa": 4.4, "kinetic_energy_and_motion": "B 99%; stretches B–B"}, {"frequency_cm-1": 761, "symmetry": "B3u", "allowed_in": "infrared", "gruneisen_parameter": 1.19, "slope_cm-1_per_GPa": 4.8, "kinetic_energy_and_motion": "B 100%; stretches B–B"}, {"frequency_cm-1": 778, "symmetry": "B1u", "allowed_in": "infrared", "gruneisen_parameter": 1.05, "slope_cm-1_per_GPa": 4.3, "kinetic_energy_and_motion": "B 99%; stretches B–B"}, {"frequency_cm-1": 786, "symmetry": "B2u", "allowed_in": "infrared", "gruneisen_parameter": 0.9, "slope_cm-1_per_GPa": 3.8, "kinetic_energy_and_motion": "B 100%; stretches B–B"}, {"frequency_cm-1": 793, "symmetry": "Ag", "allowed_in": "Raman", "gruneisen_parameter": 0.87, "slope_cm-1_per_GPa": 3.7, "kinetic_energy_and_motion": "B 100%; stretches B–B"}, {"frequency_cm-1": 793, "symmetry": "B3u", "allowed_in": "infrared", "gruneisen_parameter": 0.89, "slope_cm-1_per_GPa": 3.7, "kinetic_energy_and_motion": "B 99%; stretches B–B"}, {"frequency_cm-1": 800, "symmetry": "B2g", "allowed_in": "Raman", "gruneisen_parameter": 0.85, "slope_cm-1_per_GPa": 3.6, "kinetic_energy_and_motion": "B 100%; stretches B–B"}, {"frequency_cm-1": 800, "symmetry": "B2u", "allowed_in": "infrared", "gruneisen_parameter": 0.86, "slope_cm-1_per_GPa": 3.6, "kinetic_energy_and_motion": "B 100%; stretches B–B"}, {"frequency_cm-1": 805, "symmetry": "Au", "allowed_in": "neither Raman nor infrared", "gruneisen_parameter": 0.88, "slope_cm-1_per_GPa": 3.8, "kinetic_energy_and_motion": "B 97%; stretches B–B"}, {"frequency_cm-1": 807, "symmetry": "B1g", "allowed_in": "Raman", "gruneisen_parameter": 0.7, "slope_cm-1_per_GPa": 3.0, "kinetic_energy_and_motion": "B 100%; stretches B–B"}, {"frequency_cm-1": 817, "symmetry": "B1u", "allowed_in": "infrared", "gruneisen_parameter": 0.65, "slope_cm-1_per_GPa": 2.8, "kinetic_energy_and_motion": "B 96%"}, {"frequency_cm-1": 820, "symmetry": "B3g", "allowed_in": "Raman", "gruneisen_parameter": 0.92, "slope_cm-1_per_GPa": 4.0, "kinetic_energy_and_motion": "B 100%; stretches B–B"}, {"frequency_cm-1": 836, "symmetry": "Au", "allowed_in": "neither Raman nor infrared", "gruneisen_parameter": 1.0, "slope_cm-1_per_GPa": 4.4, "kinetic_energy_and_motion": "B 100%; stretches B–B"}, {"frequency_cm-1": 842, "symmetry": "B3g", "allowed_in": "Raman", "gruneisen_parameter": 0.95, "slope_cm-1_per_GPa": 4.2, "kinetic_energy_and_motion": "B 100%; stretches B–B"}, {"frequency_cm-1": 862, "symmetry": "B1g", "allowed_in": "Raman", "gruneisen_parameter": 0.94, "slope_cm-1_per_GPa": 4.3, "kinetic_energy_and_motion": "B 100%; stretches B–B"}, {"frequency_cm-1": 867, "symmetry": "B3u", "allowed_in": "infrared", "gruneisen_parameter": 0.83, "slope_cm-1_per_GPa": 3.8, "kinetic_energy_and_motion": "B 98%"}, {"frequency_cm-1": 885, "symmetry": "Ag", "allowed_in": "Raman", "gruneisen_parameter": 0.91, "slope_cm-1_per_GPa": 4.3, "kinetic_energy_and_motion": "B 100%; stretches B–B"}, {"frequency_cm-1": 895, "symmetry": "B1u", "allowed_in": "infrared", "gruneisen_parameter": 0.9, "slope_cm-1_per_GPa": 4.3, "kinetic_energy_and_motion": "B 98%; stretches B–B"}, {"frequency_cm-1": 896, "symmetry": "B3g", "allowed_in": "Raman", "gruneisen_parameter": 0.86, "slope_cm-1_per_GPa": 4.1, "kinetic_energy_and_motion": "B 100%; stretches B–B"}, {"frequency_cm-1": 906, "symmetry": "B2u", "allowed_in": "infrared", "gruneisen_parameter": 1.06, "slope_cm-1_per_GPa": 5.1, "kinetic_energy_and_motion": "B 99%; stretches B–B"}, {"frequency_cm-1": 913, "symmetry": "Ag", "allowed_in": "Raman", "gruneisen_parameter": 1.21, "slope_cm-1_per_GPa": 5.8, "kinetic_energy_and_motion": "B 100%; stretches B–B"}, {"frequency_cm-1": 920, "symmetry": "B2u", "allowed_in": "infrared", "gruneisen_parameter": 1.0, "slope_cm-1_per_GPa": 4.9, "kinetic_energy_and_motion": "B 100%; stretches B–B"}, {"frequency_cm-1": 938, "symmetry": "B1u", "allowed_in": "infrared", "gruneisen_parameter": 0.9, "slope_cm-1_per_GPa": 4.5, "kinetic_energy_and_motion": "B 100%; stretches B–B"}, {"frequency_cm-1": 944, "symmetry": "B2g", "allowed_in": "Raman", "gruneisen_parameter": 1.23, "slope_cm-1_per_GPa": 6.2, "kinetic_energy_and_motion": "B 100%; stretches B–B"}, {"frequency_cm-1": 961, "symmetry": "Au", "allowed_in": "neither Raman nor infrared", "gruneisen_parameter": 1.2, "slope_cm-1_per_GPa": 6.1, "kinetic_energy_and_motion": "B 100%; stretches B–B"}, {"frequency_cm-1": 965, "symmetry": "B2u", "allowed_in": "infrared", "gruneisen_parameter": 1.06, "slope_cm-1_per_GPa": 5.4, "kinetic_energy_and_motion": "B 100%; stretches B–B"}, {"frequency_cm-1": 970, "symmetry": "Ag", "allowed_in": "Raman", "gruneisen_parameter": 1.08, "slope_cm-1_per_GPa": 5.6, "kinetic_energy_and_motion": "B 100%; stretches B–B"}, {"frequency_cm-1": 984, "symmetry": "B3g", "allowed_in": "Raman", "gruneisen_parameter": 1.02, "slope_cm-1_per_GPa": 5.3, "kinetic_energy_and_motion": "B 100%; stretches B–B"}, {"frequency_cm-1": 988, "symmetry": "B2g", "allowed_in": "Raman", "gruneisen_parameter": 1.11, "slope_cm-1_per_GPa": 5.8, "kinetic_energy_and_motion": "B 100%; stretches B–B"}, {"frequency_cm-1": 991, "symmetry": "B3u", "allowed_in": "infrared", "gruneisen_parameter": 1.21, "slope_cm-1_per_GPa": 6.4, "kinetic_energy_and_motion": "B 97%; stretches B–B"}, {"frequency_cm-1": 1006, "symmetry": "Ag", "allowed_in": "Raman", "gruneisen_parameter": 1.58, "slope_cm-1_per_GPa": 8.4, "kinetic_energy_and_motion": "B 100%; stretches B–B"}, {"frequency_cm-1": 1007, "symmetry": "B1g", "allowed_in": "Raman", "gruneisen_parameter": 1.12, "slope_cm-1_per_GPa": 6.0, "kinetic_energy_and_motion": "B 100%; stretches B–B"}, {"frequency_cm-1": 1010, "symmetry": "B1u", "allowed_in": "infrared", "gruneisen_parameter": 1.51, "slope_cm-1_per_GPa": 8.1, "kinetic_energy_and_motion": "B 100%; stretches B–B"}, {"frequency_cm-1": 1035, "symmetry": "Au", "allowed_in": "neither Raman nor infrared", "gruneisen_parameter": 1.11, "slope_cm-1_per_GPa": 6.1, "kinetic_energy_and_motion": "B 99%; stretches B–B"}], "bulk_modulus_GPa": 188, "percent_change_of_axes_for_1_percent_of_volume": {"a": 0.27, "b": 0.4, "c": 0.33}}, "structure": {"cell": {"a": 5.957, "b": 10.437, "c": 8.1}, "sites": [["Mg", "4c", 0.25, 0.25, 0.25], ["Mg", "4e", 0, 0.25, 0.6347], ["B", "8h", 0, 0.0825, 0.1761], ["B", "8h", 0, 0.1411, 0.3843], ["B", "8h", 0, 0.1662, 0.9755], ["B", "16j", 0.1557, 0.0637, 0.8368], ["B", "16j", 0.2468, 0.078, 0.0447]], "relaxed_in": "r²SCAN", "starting_structure": "a measured one from the Crystallography Open Database"}, "ground_state": {"method": "r²SCAN", "program": "dft", "energy_above_hull_meV_per_atom": 0, "magnetic_order": "none"}, "notes_on_the_results": {"notes": ["A separate calculation of its harmonic spectrum, by frozen waves, found no imaginary mode at its own wavevectors."]}, "run_times": {"this_property": ["r²SCAN relaxation in a fixed cell, 6 runs (32 atoms, 160 k-points): from 9 s (3 steps) to 19 s (5 steps) on 16 vCPUs (AMD EPYC), summing to 80 s.", "r²SCAN DFPT Γ-point phonons with their ground state, 3 runs (32 atoms, 72 k-points): 37 to 42 s each on 16 vCPUs (AMD EPYC), summing to 1.9 min.", "Together these used 52 vCPU-minutes."]}}